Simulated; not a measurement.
{"title": "Selective deposition: H₂ [hydrogen] on what Mo(cht)(CO)₃ [tricarbonyl(cycloheptatriene)molybdenum] leaves on amorphous Si₃N₄ with 4.3 NH₂ and 4.3 NH per nm²", "notation": "A star marks what is bound to the surface. ·H marks a molecule or ligand that has taken up a hydrogen. cht is cycloheptatriene and CO is carbonyl. Where an atom is called the face's, it may be the fragment's.", "series": [{"series": "Selective deposition: H₂ [hydrogen] on what Mo(cht)(CO)₃ [tricarbonyl(cycloheptatriene)molybdenum] leaves on each surface", "what_changes": "the surface"}, {"series": "Selective deposition: H₂ [hydrogen] on what each precursor leaves on amorphous Si₃N₄ with 4.3 NH₂ and 4.3 NH per nm²", "what_changes": "the precursor"}, {"series": "Selective deposition: each co-reactant on what Mo(cht)(CO)₃ [tricarbonyl(cycloheptatriene)molybdenum] leaves on amorphous Si₃N₄ with 4.3 NH₂ and 4.3 NH per nm²", "what_changes": "the co-reactant"}], "method": {"slab": "The slab was cut from a glass that learned NEP potentials quenched from the melt, and that r²SCAN+rVV10 relaxed to zero stress. Its lower part is held, and the cut bonds there are capped with H. The learned PET-MAD-S 1.6 annealed both the glass and the slab's top, and r²SCAN+rVV10 then chose among several forms. It carries the product of the fastest first reaction that was found, Mo(cht)(CO)₃ → Mo(cht)(CO)₂* + CO. For this record DFT relaxed all but the 39 held atoms of the slab's 125 (MoSi₃₁C₉H₃₆N₄₆O₂), in a periodic cell of 10.73 by 10.87 Å at 87° (1.16 nm²) that is 27.5 Å high.", "dft": "Plane-wave PAW DFT, with a cutoff of 540 eV (around which the plane waves fade out), the Γ point alone, Gaussian smearing of 0.01 eV and a dipole correction. Each gas is one molecule in a box, at the same cutoff. Structures were converged on r²SCAN+rVV10's own forces, to 0.03 eV/Å unless a doubt says otherwise, by our optimiser, in which a learned potential only chooses the next point. Each energy is then a single point with a search for lower electronic states, magnetic ones included. The values in HSE06-D3(BJ), optB88-vdW, rev-vdW-DF2 and ωB97M-V are such single points on r²SCAN+rVV10's structures, and not those methods' own minima or saddles.", "search_for_poses": "The bound state is the lowest unreacted one that the searches for reactions met, so only places near the reacting sites were tried.", "search_for_reactions": "The sorts of reaction were chosen by rule, from the molecule's groups and the face's sites. Each was searched with the potential PET-MAD (PET-MAD-S 1.6, learned from r²SCAN without spin), with D3(BJ) added, from many docked starts at a few sites of each kind, by climbing from half-made bonds and by driving them. A second search with a learned potential proposed further paths. DFT followed the likeliest paths of the likeliest sorts, going by their tops and by how firmly their products are held. A product is its own path's, and a lower one may lie at another site. A saddle has a negative curvature in DFT, and was followed down on both sides. No barrier was searched for between the gas, the bound state and a path's own start. A lower path, or another reaction altogether, may exist.", "warnings": "The optimiser's points go through the program's interface for dynamics, which can warn of a trajectory's energy whenever the search jumps to an unrelated structure. A real change of electronic state at a given structure shows against its single point, and is then listed as a doubt.", "states": "All of these are r²SCAN+rVV10's, unless a key names another method. An atom's number is its place in the cell, and a bonded neighbour is any atom within about 1.3 times the sum of the covalent radii, which at a saddle can be a mere contact. Energies count from the surface before the step, with any arriving gas far away. An imaginary wavenumber is from DFT's curvature along a direction that the optimiser's model gave, so its size is a lower limit. A slab's gap and edges are those of the whole thin slab at its k-points, surface states and underside included, so they aren't the material's own. Where a molecule has no bound empty level, its LUMO is a state of its box. The dipole is the whole cell's, and is positive where its positive end is on top. Lists of vibrations hold the other atoms still, and so can give a smaller imaginary one. Positions are those of the molecule and the atoms that hold it, with the vacuum along +z."}, "known_errors": ["This method's transition states missed our check against measurements: r²SCAN+rVV10 put 18 of 19, mostly of small molecules on silicon and metals, lower against the gas than experiments do, and was off by 0.38 eV on average (76% of their mean size, or 3.7 decades in a rate at 250 °C), and rev-vdW-DF2 by 0.30 eV (59%). A second check judged r²SCAN+rVV10's mean errors by pass marks that we fixed beforehand. Its measurements are mostly of small molecules, and its desorptions mostly of weakly bound ones, near 200 K. The 55 free-energy barriers to desorption from metals were 22% off, mostly too high, which passes, but is no better than guessing one value for all (rev-vdW-DF2 was 30% off, mostly too low, and misses). Without Au and Ag r²SCAN+rVV10's error is 32%, which would miss. The 31 on bare oxides and graphite were 18% off, which passes (rev-vdW-DF2 was 29% off, and misses). The 20 prefactors of desorption were 1.5 decades off, mostly too high, which only just passes, but is no better than guessing one value for all. The 16 free-energy barriers to a first reaction on metals were 26% off, mostly too low, which misses (rev-vdW-DF2 was 26% off, mostly too low, and misses). The 14 free-energy barriers to a layer's decomposition on metals were 51% off, mostly too high, which misses, and is no better than guessing one value for all (rev-vdW-DF2 was 50% off, and misses). The worst was four times too high, in a perfect layer that left its fragments no free site, and 3 more layers gave no value. The 10 chances that a precursor reacts at a collision were 4.2 decades off, too high in 8, which misses, and is no better than guessing one value for all (rev-vdW-DF2 was 4.0 decades off, too high in 8, and misses). About half of those references are our estimates from the dose that saturates a face, whereas the calculation is for its best site. The 12 chances that H₂ or CH₄ reacts at a collision with a metal were 1.6 decades off, too high in 12, which passes (rev-vdW-DF2 was 1.0 decades off, too high in 10, and passes). The 43 full layers' densities were 27% off, which misses. On metals the outcome was right for 42 of 43 molecules that react on heating, and 18 of 27 that leave whole, which misses. Another 5 of its slowest cases hadn't ended. No rate was checked for a precursor of Mo, Ru or Hf, on a native oxide, or for any precursor on a layer.", "In r²SCAN+rVV10, 39 bound states moved by 0.02 eV on average (1% of the binding), and by 0.2 eV at most. The tops of 34 fastest reactions moved by 0.11 eV (11% of the barrier): four were lower by 0.1 to 0.5 eV, and three were higher, the worst by 0.8 and 1.2 eV. Once a slower reaction's top fell by 0.5 eV, which made it the fastest. Both searches share their potentials and their rules for sites, so they can miss the same path.", "Outside the rates, energies are electronic ones, extrapolated to no smearing, with no zero-point, thermal or entropy terms and no spin–orbit coupling. They hold for this slab and coverage, and the slab's size wasn't varied for this case.", "The face is one ideal slab, without steps, defects or impurities other than any that its description names, and it carries one such molecule in each cell.", "These are calculated steps on ideal slabs, and no forecast of whether or where a film grows, even where the methods agree. A rule that we built on such steps called 22 of 50 published cases of selective deposition rightly (44%), where always saying “no selectivity” gets 25.", "The Si₃N₄ slab isn't in its lowest form. The values here count from the slab as it was prepared, unless they say otherwise."], "doubts": ["This is one patch of 1.2 nm² of one glass, whose sites differ from each other and from other patches'. Its top has tetrahedra that share an edge, which may be unusually reactive."], "binding": {"value": {"quantity": "adsorption energy, which is negative where it binds. With its sign turned it's the barrier to desorption, if none lies in the way of adsorption", "eV": {"r²SCAN+rVV10": -0.08, "HSE06-D3(BJ)": -0.09, "optB88-vdW": -0.1, "rev-vdW-DF2": -0.08, "ωB97M-V": -0.09}, "agreement": "The slab's 5 methods with dispersion agree on the sign, and span 0.02 eV, about a value near zero."}, "held_by": "no bond or hydrogen bond, going by distances", "shortest_distances_Å": {"its H to the face's O": 2.68}, "states": {"the surface alone": {"bonded_neighbours_Å": {"H93": "N91 1.02", "O125": "C124 1.17"}, "bader_charges_e": {"H93": 0.4, "O125": -1.24}, "gap_eV": {"r²SCAN+rVV10": 2.35, "HSE06-D3(BJ)": 3.15}, "band_edges_from_the_vacuum_eV": {"r²SCAN+rVV10": {"highest_filled": -4.38, "lowest_empty": -2.03}, "HSE06-D3(BJ)": {"highest_filled": -4.84, "lowest_empty": -1.69}}, "dipole_e_Å": 0.01}, "the free molecule": {"bonded_neighbours_Å": {"H126": "H127 0.74", "H127": "H126 0.74"}, "bader_charges_e": {"H126": 0.0, "H127": 0.0}, "homo_lumo_gap_eV": {"r²SCAN+rVV10": 10.91, "HSE06-D3(BJ)": 11.49}}, "the bound molecule": {"bonded_neighbours_Å": {"H93": "N91 1.02", "O125": "C124 1.17", "H126": "H127 0.74", "H127": "H126 0.74"}, "bader_charges_e": {"H93": 0.4, "O125": -1.24, "H126": 0.02, "H127": -0.02, "sum over the atoms from the gas": 0.0}, "gap_eV": {"r²SCAN+rVV10": 2.36, "HSE06-D3(BJ)": 3.16}, "dipole_e_Å": 0.01}}, "vibrations": {"method": "r²SCAN+rVV10, harmonic, with imaginary wavenumbers written as negative", "moving_atoms": "H2", "zero_point_energy_less_the_reactants_eV": 0.06, "wavenumbers_per_cm": [4373, 314, 258, 185, 150, 115]}, "positions_Å": "N91 -1.72 3.23 13.90; H93 -0.90 3.58 14.39; C124 -0.96 7.75 16.15; O125 -1.84 7.01 16.34; H126 -0.55 4.70 16.72; H127 -0.16 4.07 16.65"}, "reactions": [{"sort": "displacement of the whole fragment from the face", "equation": "Mo(cht)(CO)₂* + H₂ → Mo(cht)(CO)₂(H₂), which leaves the face", "reacting_bonds": {"where_the_path's_search_began": "at the grafted Mo", "bonds_to_form": ["Mo106–H127"], "bonds_to_break": ["Mo106–N72"], "pairs_that_the_search_drew_together": ["Mo106–H126"], "bonds_free_to_break_or_stay": ["H126–H127"]}, "outcome": "One saddle was found on the path. Another proposed path has a saddle 0.50 eV lower in r²SCAN+rVV10, but was passed over, as its product was poorer or its other stages higher or not found. DFT relaxed another start at this site to a minimum with the by-product still adsorbed, and that gives the products on the surface. No way to it was joined.", "values": [{"quantity": "barrier, from the bound molecule to the highest saddle", "eV": {"r²SCAN+rVV10": 1.01, "HSE06-D3(BJ)": 1.05, "optB88-vdW": 1.05, "rev-vdW-DF2": 1.05, "ωB97M-V": 0.98}, "agreement": "The slab's 5 methods with dispersion span 0.07 eV, or 7% of r²SCAN+rVV10's value."}, {"quantity": "energy of the highest saddle, from the reactants apart", "eV": {"r²SCAN+rVV10": 0.93, "HSE06-D3(BJ)": 0.96, "optB88-vdW": 0.95, "rev-vdW-DF2": 0.97, "ωB97M-V": 0.89}, "agreement": "The slab's 5 methods with dispersion agree on the sign, and span 0.08 eV, or 9% of r²SCAN+rVV10's value."}, {"quantity": "reaction energy with all the products on the surface, from the reactants apart", "eV": {"r²SCAN+rVV10": 0.25, "HSE06-D3(BJ)": 0.23, "optB88-vdW": 0.3, "rev-vdW-DF2": 0.28, "ωB97M-V": 0.15}, "agreement": "The slab's 5 methods with dispersion agree on the sign, and span 0.15 eV, or 60% of r²SCAN+rVV10's value."}, {"quantity": "reaction energy with the by-product in the gas, from the reactants apart", "eV": {"r²SCAN+rVV10": 1.15, "HSE06-D3(BJ)": 1.24, "optB88-vdW": 1.32, "rev-vdW-DF2": 1.08, "ωB97M-V": 1.11}, "agreement": "The slab's 5 methods with dispersion agree on the sign, and span 0.24 eV, or 21% of r²SCAN+rVV10's value."}, {"quantity": "desorption energy of the by-product, which includes the surface's relaxation afterwards, with no barrier searched for", "eV": {"r²SCAN+rVV10": 0.9, "HSE06-D3(BJ)": 1.01, "optB88-vdW": 1.02, "rev-vdW-DF2": 0.8, "ωB97M-V": 0.96}, "agreement": "The slab's 5 methods with dispersion agree on the sign, and span 0.22 eV, or 24% of r²SCAN+rVV10's value."}], "states": [{"state": "the path's start", "is": "a minimum", "energy_eV": -0.06, "lengths_Å": {"Mo106–H127": 5.12, "Mo106–N72": 2.28, "Mo106–H126": 4.59, "H126–H127": 0.74}, "bonded_neighbours_Å": {"N72": "H90 1.02, Si69 1.79, Si59 1.82, Mo106 2.28", "Mo106": "8 C at 1.90 to 2.54, N72 2.28", "H126": "H127 0.74", "H127": "H126 0.74"}, "bader_charges_e": {"N72": -1.91, "Mo106": 1.4, "H126": 0.01, "H127": -0.01, "sum over the atoms from the gas": 0.0}, "gap_eV": {"r²SCAN+rVV10": 2.36, "HSE06-D3(BJ)": 3.16}, "dipole_e_Å": 0.01}, {"state": "the saddle", "is": "a saddle", "energy_eV": 0.93, "lengths_Å": {"Mo106–H127": 2.32, "Mo106–N72": 2.89, "Mo106–H126": 2.42, "H126–H127": 0.76}, "angles_deg": {"N72–Mo106–H127": 70, "H126–H127–Mo106": 88}, "imaginary_wavenumber_per_cm": 175, "bonded_neighbours_Å": {"N72": "H90 1.01, Si69 1.77, Si59 1.78", "Mo106": "8 C at 1.92 to 2.61", "H126": "H127 0.76", "H127": "H126 0.76"}, "bader_charges_e": {"N72": -1.95, "Mo106": 1.34, "H126": 0.03, "H127": -0.05}, "gap_eV": {"r²SCAN+rVV10": 2.46, "HSE06-D3(BJ)": 3.26}, "dipole_e_Å": 0.2}, {"state": "the path's end", "is": "a minimum", "energy_eV": 0.5, "lengths_Å": {"Mo106–H127": 1.85, "Mo106–N72": 3.82, "Mo106–H126": 1.87, "H126–H127": 0.84}, "bonded_neighbours_Å": {"N72": "H90 1.01, Si69 1.74, Si59 1.76", "Mo106": "H127 1.85, H126 1.87, 8 C at 1.95 to 2.52", "H126": "H127 0.84, Mo106 1.87", "H127": "H126 0.84, Mo106 1.85"}, "bader_charges_e": {"N72": -1.96, "Mo106": 1.27, "H126": -0.06, "H127": -0.01}, "gap_eV": {"r²SCAN+rVV10": 2.35, "HSE06-D3(BJ)": 3.34}, "dipole_e_Å": 0.45}, {"state": "the surface after the step", "is": "a minimum", "bonded_neighbours_Å": {"N72": "H90 1.01, Si69 1.74, Si59 1.75"}, "bader_charges_e": {"N72": -1.96}, "gap_eV": {"r²SCAN+rVV10": 3.88, "HSE06-D3(BJ)": 4.57}, "band_edges_from_the_vacuum_eV": {"r²SCAN+rVV10": {"highest_filled": -4.71, "lowest_empty": -0.83}, "HSE06-D3(BJ)": {"highest_filled": -5.34, "lowest_empty": -0.77}}, "dipole_e_Å": 0.36}, {"state": "the leaving gas", "is": "a molecule of MoC₉H₁₀O₂", "lengths_Å": {"Mo106–H127": 1.84, "Mo106–H126": 1.86, "H126–H127": 0.85}, "bonded_neighbours_Å": {"Mo106": "H127 1.84, H126 1.86, 8 C at 1.95 to 2.51", "H126": "H127 0.85, Mo106 1.86", "H127": "H126 0.85, Mo106 1.84"}, "bader_charges_e": {"Mo106": 1.26, "H126": -0.1, "H127": 0.0}, "homo_lumo_gap_eV": {"r²SCAN+rVV10": 2.7, "HSE06-D3(BJ)": 3.45}}, {"state": "the products together on the surface", "bonded_neighbours_Å": {"N72": "H90 1.01, Si69 1.73, Si59 1.75", "Mo106": "H127 1.82, H126 1.83, 8 C at 1.96 to 2.45", "H126": "H127 0.87, Mo106 1.83", "H127": "H126 0.87, Mo106 1.82"}, "bader_charges_e": {"N72": -1.98, "Mo106": 1.28, "H126": -0.03, "H127": -0.08}, "gap_eV": {"r²SCAN+rVV10": 2.65, "HSE06-D3(BJ)": 3.62}, "dipole_e_Å": 0.42}], "vibrations_at_its_top": {"method": "r²SCAN+rVV10, harmonic, with imaginary wavenumbers written as negative", "moving_atoms": "C9H11MoNO2", "zero_point_energy_less_the_reactants_eV": 0.08, "wavenumbers_per_cm": [4100, 3513, 3161, 3152, 3145, 3138, 3125, 3116, 3077, 2967, 1941, 1882, 1583, 1502, 1495, 1466, 1451, 1431, 1375, 1319, 1261, 1238, 1216, 1183, 1095, 1013, 1006, 1003, 985, 958, 953, 924, 892, 882, 837, 823, 817, 783, 723, 706, 656, 625, 598, 591, 569, 529, 518, 512, 501, 492, 470, 453, 412, 383, 379, 368, 358, 340, 272, 198, 183, 122, 112, 96, 92, 77, 71, 51, 38, 31, 14, -208]}, "positions_Å": {"the saddle": "Si59 -0.09 8.54 12.39; Si69 2.14 9.35 12.83; N72 0.88 8.70 13.88; H90 1.11 7.85 14.38; Mo106 -0.20 8.80 16.56; C107 1.99 7.44 17.95; C108 2.36 8.35 16.81; C109 2.08 9.69 16.77; C110 1.18 10.45 17.59; C111 0.23 9.99 18.51; C112 -0.14 8.65 18.79; C113 0.49 7.52 18.22; H114 2.24 6.41 17.68; H115 2.56 7.68 18.85; H116 3.00 7.95 16.03; H117 2.51 10.24 15.94; H118 1.18 11.52 17.42; H119 -0.40 10.76 18.96; H120 -1.04 8.51 19.39; H121 0.01 6.57 18.44; C122 -2.10 9.06 16.66; O123 -3.26 9.20 16.71; C124 -0.80 7.05 15.96; O125 -1.20 5.97 15.77; H126 -0.39 10.45 14.79; H127 -0.87 10.67 15.35", "the surface after the step": "Si59 -0.09 8.56 12.41; Si69 2.13 9.36 12.85; N72 0.85 8.80 13.88; H90 0.95 8.13 14.63"}}, {"sort": "scission of its H–H bond across the fragment's bond to the face", "equation": "Mo(cht)(CO)₂* + H₂ → MoH(cht)(CO)₂* + H*, with that H on an atom that held the fragment", "reacting_bonds": {"where_the_path's_search_began": "with its hydrogen going to an NH bonded to one Mo and two Si", "bonds_to_form": ["H127–N72", "Mo106–H126"], "bonds_to_break": ["H126–H127"], "bonds_free_to_break_or_stay": ["Mo106–N72"]}, "outcome": "Two saddles were found on the path. Another proposed path has a saddle 0.13 eV lower in r²SCAN+rVV10, but was passed over, as its product was poorer or its other stages higher or not found.", "reference": "Its energies count from another form of the surface, 0.02 eV below the prepared one in r²SCAN+rVV10, unlike the binding's. A barrier from the bound molecule, and the rates, take each state from its own form of the surface, and the plain difference of the two states' energies is 0.02 eV smaller.", "values": [{"quantity": "barrier, from the bound molecule to the highest saddle", "eV": {"r²SCAN+rVV10": 1.03, "HSE06-D3(BJ)": 1.07, "optB88-vdW": 1.08, "rev-vdW-DF2": 1.08, "ωB97M-V": 1.0}, "agreement": "The slab's 5 methods with dispersion span 0.08 eV, or 8% of r²SCAN+rVV10's value."}, {"quantity": "energy of the highest saddle, from the reactants apart", "eV": {"r²SCAN+rVV10": 0.95, "HSE06-D3(BJ)": 0.98, "optB88-vdW": 0.97, "rev-vdW-DF2": 1.0, "ωB97M-V": 0.91}, "agreement": "The slab's 5 methods with dispersion agree on the sign, and span 0.09 eV, or 9% of r²SCAN+rVV10's value."}, {"quantity": "reaction energy with all the products on the surface, from the reactants apart", "eV": {"HSE06-D3(BJ)": 0.47, "optB88-vdW": 0.54, "rev-vdW-DF2": 0.5, "ωB97M-V": 0.54}}], "notes": ["Where two minima follow each other on the path, the saddle between them wasn't located. They can differ in conformation or in bonding."], "states": [{"state": "saddle 1", "is": "a saddle", "energy_eV": 0.95, "lengths_Å": {"H127–N72": 2.3, "Mo106–H126": 2.25, "H126–H127": 0.76, "Mo106–N72": 2.86}, "angles_deg": {"H126–H127–N72": 146, "Mo106–N72–H127": 52, "H127–H126–Mo106": 86, "N72–Mo106–H126": 70}, "imaginary_wavenumber_per_cm": 151, "bonded_neighbours_Å": {"N72": "H90 1.02, Si69 1.77, Si59 1.78", "Mo106": "8 C at 1.92 to 2.62", "H126": "H127 0.76", "H127": "H126 0.76"}, "bader_charges_e": {"N72": -1.96, "Mo106": 1.36, "H126": -0.05, "H127": 0.02, "sum over the atoms from the gas": -0.03}, "gap_eV": {"r²SCAN+rVV10": 2.51, "HSE06-D3(BJ)": 3.23}, "dipole_e_Å": 0.21}, {"state": "the path's end", "is": "a minimum", "lengths_Å": {"H127–N72": 1.04, "Mo106–H126": 1.79, "H126–H127": 1.75, "Mo106–N72": 3.9}, "bonded_neighbours_Å": {"N72": "H90 1.02, H127 1.04, Si69 1.86, Si59 1.86", "Mo106": "H126 1.79, 8 C at 1.92 to 2.55", "H126": "Mo106 1.79", "H127": "N72 1.04"}, "bader_charges_e": {"N72": -1.73, "Mo106": 1.3, "H126": -0.49, "sum over the atoms from the gas": -0.03}, "gap_eV": {"r²SCAN+rVV10": 2.27, "HSE06-D3(BJ)": 3.05}, "dipole_e_Å": -0.2}], "notes_on_the_results": {"doubts": ["At its path's end the fragment's metal has lost its last bond to the face, which the equation doesn't show."]}}, {"sort": "transfer of its hydrogen to the fragment's cht", "equation": "Mo(cht)(CO)₂* + H₂ → MoH(CO)₂(cht·H)*", "reacting_bonds": {"where_the_path's_search_began": "with its hydrogen going to a CH bonded to two C and one Mo", "bonds_to_form": ["H127–C110", "Mo106–H126"], "bonds_to_break": ["H126–H127"], "bonds_free_to_break_or_stay": ["Mo106–C110"]}, "outcome": "Three saddles were found on the path. Another proposed path has a saddle 0.27 eV lower in r²SCAN+rVV10, but was passed over, as its product was poorer or its other stages higher or not found. The product has a lower form, which DFT relaxed from another start, and the way to it wasn't calculated. The reaction energy is that form's.", "values": [{"quantity": "barrier, from the bound molecule to the highest saddle", "eV": {"r²SCAN+rVV10": 1.22, "HSE06-D3(BJ)": 1.16, "optB88-vdW": 1.23, "rev-vdW-DF2": 1.2, "ωB97M-V": 1.13}, "agreement": "The slab's 5 methods with dispersion span 0.10 eV, or 8% of r²SCAN+rVV10's value."}, {"quantity": "energy of the highest saddle, from the reactants apart", "eV": {"r²SCAN+rVV10": 1.14, "HSE06-D3(BJ)": 1.07, "optB88-vdW": 1.13, "rev-vdW-DF2": 1.12, "ωB97M-V": 1.04}, "agreement": "The slab's 5 methods with dispersion agree on the sign, and span 0.10 eV, or 9% of r²SCAN+rVV10's value."}, {"quantity": "reaction energy with all the products on the surface, from the reactants apart", "eV": {"r²SCAN+rVV10": 0.25, "HSE06-D3(BJ)": 0.09, "optB88-vdW": 0.34, "rev-vdW-DF2": 0.32, "ωB97M-V": 0.12}, "agreement": "The slab's 5 methods with dispersion agree on the sign, and span 0.25 eV, or 100% of r²SCAN+rVV10's value."}], "notes": ["Where two minima follow each other on the path, the saddle between them wasn't located. They can differ in conformation or in bonding."], "states": [{"state": "saddle 3", "is": "a saddle", "energy_eV": 1.14, "lengths_Å": {"H127–C110": 1.78, "Mo106–H126": 1.76, "H126–H127": 1.92, "Mo106–C110": 2.35}, "angles_deg": {"H126–H127–C110": 139, "Mo106–C110–H127": 47, "H127–H126–Mo106": 56, "C110–Mo106–H126": 114}, "imaginary_wavenumber_per_cm": 663, "bonded_neighbours_Å": {"Mo106": "H127 1.73, H126 1.76, C122 1.96, C124 2.01, C111 2.22, C112 2.28, C110 2.35, C113 2.39, N72 2.32", "C110": "H118 1.09, C111 1.44, C109 1.47, Mo106 2.35", "H126": "Mo106 1.76", "H127": "Mo106 1.73"}, "bader_charges_e": {"Mo106": 1.45, "C110": -0.1, "H126": -0.31, "H127": -0.17, "sum over the atoms from the gas": -0.48}, "gap_eV": {"r²SCAN+rVV10": 2.84, "HSE06-D3(BJ)": 3.59}, "dipole_e_Å": -0.09, "other_bonds_since_the_reactants": "Mo106–C108 and Mo106–C109 parted"}, {"state": "the settled product", "bonded_neighbours_Å": {"Mo106": "H126 1.81, C124 1.89, C122 1.92, C112 2.29, C111 2.32, C113 2.36, N72 2.26", "C110": "H127 1.09, H118 1.10, C109 1.51, C111 1.52", "H126": "C122 1.37, Mo106 1.81", "H127": "C110 1.09"}, "bader_charges_e": {"Mo106": 1.4, "C110": 0.08, "H126": -0.15, "H127": 0.0}, "gap_eV": {"r²SCAN+rVV10": 2.92, "HSE06-D3(BJ)": 3.7}, "dipole_e_Å": -0.08}]}, {"sort": "displacement of the fragment's CO", "equation": "Mo(cht)(CO)₂* + H₂ → Mo(cht)(CO)(H₂)* + CO", "reacting_bonds": {"where_the_path's_search_began": "at the grafted Mo", "bonds_to_form": ["Mo106–H127"], "bonds_to_break": ["Mo106–C124"], "pairs_that_the_search_drew_together": ["Mo106–H126"], "bonds_free_to_break_or_stay": ["H126–H127"]}, "outcome": "One saddle was found on the path.", "values": [{"quantity": "barrier, from the bound molecule to the highest saddle", "eV": {"r²SCAN+rVV10": 2.0, "HSE06-D3(BJ)": 2.02, "optB88-vdW": 2.01, "rev-vdW-DF2": 2.01, "ωB97M-V": 1.86}, "agreement": "The slab's 5 methods with dispersion span 0.16 eV, or 8% of r²SCAN+rVV10's value."}, {"quantity": "energy of the highest saddle, from the reactants apart", "eV": {"r²SCAN+rVV10": 1.92, "HSE06-D3(BJ)": 1.93, "optB88-vdW": 1.91, "rev-vdW-DF2": 1.94, "ωB97M-V": 1.77}, "agreement": "The slab's 5 methods with dispersion agree on the sign, and span 0.17 eV, or 9% of r²SCAN+rVV10's value."}, {"quantity": "reaction energy with all the products on the surface, from the reactants apart", "eV": {"r²SCAN+rVV10": 1.3, "HSE06-D3(BJ)": 1.14, "optB88-vdW": 1.34, "rev-vdW-DF2": 1.35, "ωB97M-V": 0.85}, "agreement": "The slab's 5 methods with dispersion agree on the sign, and span 0.50 eV, or 38% of r²SCAN+rVV10's value."}, {"quantity": "reaction energy with the by-product in the gas, from the reactants apart", "eV": {"r²SCAN+rVV10": 1.48, "HSE06-D3(BJ)": 1.33, "optB88-vdW": 1.56, "rev-vdW-DF2": 1.51, "ωB97M-V": 1.03}, "agreement": "The slab's 5 methods with dispersion agree on the sign, and span 0.53 eV, or 36% of r²SCAN+rVV10's value."}, {"quantity": "desorption energy of the by-product, which includes the surface's relaxation afterwards, with no barrier searched for", "eV": {"r²SCAN+rVV10": 0.18, "HSE06-D3(BJ)": 0.19, "optB88-vdW": 0.22, "rev-vdW-DF2": 0.16, "ωB97M-V": 0.18}, "agreement": "The slab's 5 methods with dispersion agree on the sign, and span 0.06 eV, or 33% of r²SCAN+rVV10's value."}], "states": [{"state": "the saddle", "is": "a saddle", "energy_eV": 1.92, "lengths_Å": {"Mo106–H127": 2.11, "Mo106–C124": 2.58, "Mo106–H126": 2.15, "H126–H127": 0.78}, "angles_deg": {"C124–Mo106–H127": 68, "H126–H127–Mo106": 83}, "imaginary_wavenumber_per_cm": 291, "bonded_neighbours_Å": {"Mo106": "8 C at 1.88 to 2.61, H127 2.11, H126 2.15, N72 2.34", "C124": "O125 1.15, Mo106 2.58", "H126": "H127 0.78, Mo106 2.15", "H127": "H126 0.78, Mo106 2.11"}, "bader_charges_e": {"Mo106": 1.36, "C124": 1.0, "H126": -0.01, "H127": -0.04}, "gap_eV": {"r²SCAN+rVV10": 2.13, "HSE06-D3(BJ)": 2.82}, "dipole_e_Å": -0.15}, {"state": "the path's end", "is": "a minimum", "energy_eV": 1.3, "lengths_Å": {"Mo106–H127": 1.82, "Mo106–C124": 3.96, "Mo106–H126": 1.81, "H126–H127": 0.89}, "bonded_neighbours_Å": {"Mo106": "H126 1.81, H127 1.82, C122 1.89, C113 2.24, C111 2.27, C112 2.29, C110 2.29, C109 2.41, C108 2.53, N72 2.28", "C124": "O125 1.13", "H126": "H127 0.89, Mo106 1.81", "H127": "H126 0.89, Mo106 1.82"}, "bader_charges_e": {"Mo106": 1.34, "C124": 1.19, "H126": -0.02, "H127": -0.11}, "gap_eV": {"r²SCAN+rVV10": 2.7, "HSE06-D3(BJ)": 3.58}, "dipole_e_Å": -0.05}, {"state": "the surface after the step", "is": "a minimum", "lengths_Å": {"Mo106–H127": 1.82, "Mo106–H126": 1.81, "H126–H127": 0.89}, "bonded_neighbours_Å": {"Mo106": "H126 1.81, H127 1.82, C122 1.89, C113 2.24, C111 2.27, C112 2.29, C110 2.29, C109 2.41, C108 2.53, N72 2.29", "H126": "H127 0.89, Mo106 1.81", "H127": "H126 0.89, Mo106 1.82"}, "bader_charges_e": {"Mo106": 1.33, "H126": -0.03, "H127": -0.12}, "gap_eV": {"r²SCAN+rVV10": 2.86, "HSE06-D3(BJ)": 3.6}, "band_edges_from_the_vacuum_eV": {"r²SCAN+rVV10": {"highest_filled": -4.24, "lowest_empty": -1.39}, "HSE06-D3(BJ)": {"highest_filled": -4.73, "lowest_empty": -1.13}}, "dipole_e_Å": -0.05}]}], "rates": {"about": "Rates are by transition-state theory, from each named method's energies on r²SCAN+rVV10's structures, with a value for each temperature. The spread is the range of the methods' logarithms. rev-vdW-DF2 and optB88-vdW are close kin, so their agreement shows little. Gases are ideal, with their translation, rigid rotation, symmetry number and spin. Calculated vibrations are r²SCAN+rVV10's harmonic ones, of the whole molecule and of the surface's light atoms that it engages. A small imaginary one counts as real, and any under 50 cm⁻¹ is raised to that. Estimated vibrations come from a rule of ours, which turns a gas's rigid motions into soft vibrations and is fitted to calculated ones, so their prefactors are only typical ones. On 919 calculated states, most of them outside that fit, it misses the free energy's thermal part by 12% on average (about 13-fold in a rate at 280 °C), and by far more with bulky ligands, so it's shifted to match a like calculated state where there is one. Where H₂ meets a precursor's fragment, the estimate for a top or an added product is instead the median of the like calculated ones, which misses those by 7% on average. Every site is taken to cover 0.2 nm², to match the calculated one, to ignore its neighbours and to trap each molecule that strikes it while it's empty. Desorption follows from that by detailed balance. “At once” marks a constant over kT/h, about 10¹³ s⁻¹, where this theory fails and no spread is given. A reaction's rate is how fast an unreacted site is converted for good, if that were its only reaction. A product can fall back until its by-product leaves, or until a further step uses it up, which is assumed to take a second. Only the time that a site spends unreacted is counted, so a rate can exceed that step's. The rate includes the wait for a molecule, so it can't exceed the collisions, and methods that all reach that limit may still differ on the barrier. Tunnelling, other conformers and a weakly bound molecule's free gliding are left out, so the spread isn't the whole error. These are single steps on an ideal face, and not rates of growth.", "celsius": [150, 250, 350, 450], "log10_collisions_with_a_site_per_second": [5.3, 5.2, 5.2, 5.1], "the_whole_molecule": {"vibrations": "calculated", "entropy_of_adsorption_J_per_mol_K_at_250_C_and_1_bar": -78, "desorption": {"log10_rate_constant_per_second": {"r²SCAN+rVV10": ["at once", "at once", "at once", 13.1], "rev-vdW-DF2": ["at once", "at once", "at once", 13.1], "optB88-vdW": [12.9, 13.0, 13.0, 12.9], "HSE06-D3(BJ)": ["at once", "at once", 13.1, 13.0], "ωB97M-V": ["at once", "at once", 13.1, 13.1], "spread": [null, null, null, 0.2]}}, "log10_share_of_sites_taken_if_it_did_not_react": {"r²SCAN+rVV10": [-8.0, -8.0, -8.0, -8.0], "rev-vdW-DF2": [-8.0, -8.0, -8.0, -8.0], "optB88-vdW": [-7.7, -7.7, -7.8, -7.8], "HSE06-D3(BJ)": [-7.8], "ωB97M-V": [-7.8]}}, "reactions": [{"equation": "Mo(cht)(CO)₂* + H₂ → Mo(cht)(CO)₂(H₂), which leaves the face", "vibrations": "calculated", "over_its_transition_state_from_the_bound_molecule": {"log10_prefactor_per_second_at_250_C": 12.0, "arrhenius_activation_energy_eV_at_250_C": {"r²SCAN+rVV10": 1.01, "rev-vdW-DF2": 1.05, "optB88-vdW": 1.05, "HSE06-D3(BJ)": 1.05, "ωB97M-V": 0.98}, "log10_rate_constant_per_second": {"r²SCAN+rVV10": [0.0, 2.3, 3.8, 5.0], "rev-vdW-DF2": [-0.5, 1.9, 3.5, 4.7], "optB88-vdW": [-0.6, 1.8, 3.5, 4.6], "HSE06-D3(BJ)": [-0.6, 1.8, 3.5, 4.6], "ωB97M-V": [0.3, 2.6, 4.1, 5.2], "spread": [0.9, 0.8, 0.6, 0.6]}}, "log10_reverse_rate_constant_per_second": {"r²SCAN+rVV10": [5.1, 6.6, 7.7, 8.5], "rev-vdW-DF2": [5.0, 6.6, 7.6, 8.4], "optB88-vdW": [5.6, 7.0, 8.0, 8.7], "HSE06-D3(BJ)": [4.6, 6.2, 7.3, 8.1], "ωB97M-V": [4.4, 6.1, 7.2, 8.0], "spread": [1.2, 0.9, 0.8, 0.7]}, "desorption_of_its_by_product": {"log10_prefactor_per_second_at_250_C": 17.6, "arrhenius_activation_energy_eV_at_250_C": {"r²SCAN+rVV10": 0.79, "rev-vdW-DF2": 0.69, "optB88-vdW": 0.91, "HSE06-D3(BJ)": 0.9, "ωB97M-V": 0.85}, "log10_rate_constant_per_second": {"r²SCAN+rVV10": [8.1, 9.9, 11.1, 12.0], "rev-vdW-DF2": [9.3, 10.9, 11.9, 12.7], "optB88-vdW": [6.7, 8.8, 10.2, 11.1], "HSE06-D3(BJ)": [6.8, 8.9, 10.2, 11.2], "ωB97M-V": [7.4, 9.3, 10.6, 11.6], "spread": [2.6, 2.1, 1.7, 1.6]}}, "log10_chance_that_a_colliding_molecule_reacts_before_it_leaves": {"r²SCAN+rVV10": [-13.3, -10.9, -9.3, -8.2], "rev-vdW-DF2": [-13.7, -11.3, -9.7, -8.5], "optB88-vdW": [-13.5, -11.1, -9.5, -8.3], "HSE06-D3(BJ)": [-13.6, -11.2, -9.6, -8.4], "ωB97M-V": [-12.8, -10.5, -9.0]}, "log10_rate_per_site_per_second_if_it_were_the_only_reaction": {"r²SCAN+rVV10": [-8.0, -5.7, -4.2, -3.0], "rev-vdW-DF2": [-8.5, -6.1, -4.5, -3.3], "optB88-vdW": [-8.2, -5.9, -4.3, -3.2], "HSE06-D3(BJ)": [-8.4, -6.0, -4.4, -3.2], "ωB97M-V": [-7.5, -5.3, -3.8, -2.7], "spread": [1.0, 0.8, 0.7, 0.6]}}, {"equation": "Mo(cht)(CO)₂* + H₂ → MoH(cht)(CO)₂* + H*, with that H on an atom that held the fragment", "note": "By r²SCAN+rVV10 at 150 °C its product mostly falls back, so its rate rests on the assumed further step, and would be higher if that is quicker.", "vibrations": "calculated and estimated", "over_its_transition_state_from_the_bound_molecule": {"log10_prefactor_per_second_at_250_C": 11.5, "log10_rate_constant_per_second": {"r²SCAN+rVV10": [-0.9, 1.5, 3.1, 4.3], "rev-vdW-DF2": [-1.5, 1.0, 2.7, 3.9], "optB88-vdW": [-1.5, 1.0, 2.7, 3.9], "HSE06-D3(BJ)": [-1.4, 1.0, 2.7, 3.9], "ωB97M-V": [-0.5, 1.8, 3.3, 4.5], "spread": [1.0, 0.8, 0.6, 0.6]}}, "log10_rate_per_site_per_second_if_it_were_the_only_reaction": {"r²SCAN+rVV10": [-17.8, -16.4, -15.5, -14.8], "rev-vdW-DF2": [-18.2, -16.8, -15.8, -15.1], "optB88-vdW": [-18.8, -17.2, -16.1, -15.4], "HSE06-D3(BJ)": [-17.9, -16.5, -15.6, -14.9], "ωB97M-V": [-18.7, -17.2, -16.1, -15.3], "spread": [1.0, 0.8, 0.6, 0.6]}}, {"equation": "Mo(cht)(CO)₂* + H₂ → MoH(CO)₂(cht·H)*", "note": "By r²SCAN+rVV10 at 150 °C its product mostly falls back, so its rate rests on the assumed further step, and would be higher if that is quicker.", "vibrations": "calculated", "over_its_transition_state_from_the_bound_molecule": {"log10_prefactor_per_second_at_250_C": 10.6, "log10_rate_constant_per_second": {"r²SCAN+rVV10": [-3.3, -0.6, 1.2, 2.4], "rev-vdW-DF2": [-3.1, -0.5, 1.3, 2.6], "optB88-vdW": [-3.4, -0.7, 1.1, 2.4], "HSE06-D3(BJ)": [-2.6, -0.1, 1.6, 2.8], "ωB97M-V": [-2.2, 0.3, 1.9, 3.1], "spread": [1.2, 1.0, 0.8, 0.7]}}, "log10_rate_per_site_per_second_if_it_were_the_only_reaction": {"r²SCAN+rVV10": [-15.4, -14.5, -13.9, -13.5], "rev-vdW-DF2": [-16.3, -15.3, -14.6, -14.0], "optB88-vdW": [-16.6, -15.5, -14.7, -14.2], "HSE06-D3(BJ)": [-13.6, -13.1, -12.7, -12.5], "ωB97M-V": [-13.9, -13.3, -12.9, -12.6], "spread": [3.0, 2.4, 2.0, 1.7]}}, {"equation": "Mo(cht)(CO)₂* + H₂ → Mo(cht)(CO)(H₂)* + CO", "vibrations": "calculated and estimated", "over_its_transition_state_from_the_bound_molecule": {"log10_prefactor_per_second_at_250_C": 11.6, "log10_rate_constant_per_second": {"r²SCAN+rVV10": [-12.2, -7.6, -4.6, -2.3], "rev-vdW-DF2": [-12.4, -7.8, -4.7, -2.4], "optB88-vdW": [-12.4, -7.8, -4.7, -2.4], "HSE06-D3(BJ)": [-12.5, -4.8, -2.5], "ωB97M-V": [-10.6, -6.3, -3.4, -1.4]}}, "log10_rate_per_site_per_second_if_it_were_the_only_reaction": {"r²SCAN+rVV10": [-20.2, -15.7, -12.6, -10.3], "rev-vdW-DF2": [-20.3, -15.8, -12.7, -10.4], "optB88-vdW": [-20.0, -15.5, -12.5, -10.2], "HSE06-D3(BJ)": [-20.3, -15.7, -12.6, -10.4], "ωB97M-V": [-18.4, -14.2, -11.4, -9.3], "spread": [1.9, 1.6, 1.3, 1.1]}}]}, "notes_on_the_results": {"doubts": ["The fragment is taken as given. By r²SCAN+rVV10 at 250 °C and 10 Pa it forms at 10^-7.9 s⁻¹ for each site."]}, "run_times": ["r²SCAN+rVV10 relaxation, with the learned potential PET-MAD choosing the steps, 20 runs (105 to 127 atoms): 34 to 383 s each on 16 vCPUs (AMD EPYC, Intel Xeon).", "r²SCAN+rVV10 single point, with a search for lower electronic states, 51 runs (105 to 127 atoms): 72 to 398 s each on 16 vCPUs (AMD EPYC, Intel Xeon).", "r²SCAN+rVV10 relaxation of a molecule in the DFT code, with the learned potential PET-MAD choosing the steps, 3 runs (2 to 22 atoms): 13 to 289 s each on 8 vCPUs (AMD EPYC, Intel Xeon).", "r²SCAN+rVV10 single point of a molecule in the DFT code, with a search for lower electronic states, 3 runs (2 to 22 atoms): 18 to 264 s each on 8 vCPUs (AMD EPYC, Intel Xeon).", "search for the step's paths with the learned potential PET-MAD and D3(BJ), 3 runs (127 atoms): 3,852 to 10,325 s each on 16 vCPUs (AMD EPYC).", "first guesses at the step's saddles with the learned potential PET-MAD and D3(BJ), 4 runs (127 atoms): 366 to 500 s each on 16 vCPUs (AMD EPYC, Intel Xeon).", "searches for saddles and their ends with a learned potential, and not DFT, 12 runs (127 atoms): 4 to 341 s each on one shared H100.", "turning groups about their bonds, with no energies, 4 runs: 2 to 5 s each on 4 vCPUs (AMD EPYC).", "checks of the proposed structures with the learned potential PET-MAD and D3(BJ), 4 runs (127 atoms): 333 to 726 s each on 8 vCPUs (AMD EPYC).", "search for the step's paths with the learned potential PET-MAD and D3(BJ) (127 atoms): 4,463 s on 32 vCPUs (AMD EPYC).", "r²SCAN+rVV10 search for saddles and their ends in the DFT code, with the learned potential PET-MAD choosing the steps, 5 runs (127 atoms): 2,636 to 5,987 s each on 32 vCPUs (Intel Xeon).", "anneals by molecular dynamics, and relaxations with a learned potential, and not DFT, 6 runs (105 to 127 atoms): 14 to 78 s each on one shared H100.", "rev-vdW-DF2 single point of a molecule in the DFT code, with a search for lower electronic states, 3 runs (2 to 22 atoms): 10 to 117 s each on 8 vCPUs (AMD EPYC, Intel Xeon).", "optB88-vdW single point of a molecule in the DFT code, with a search for lower electronic states, 3 runs (2 to 22 atoms): 10 to 133 s each on 8 vCPUs (AMD EPYC, Intel Xeon).", "HSE06-D3(BJ) single point of a molecule in the DFT code, with a search for lower electronic states, 2 runs (2 atoms): 9 to 17 s each on 8 vCPUs (AMD EPYC, Intel Xeon).", "ωB97M-V single point of a molecule in the DFT code, with a search for lower electronic states, 2 runs (2 atoms): 25 to 39 s each on 8 vCPUs (AMD EPYC, Intel Xeon).", "rev-vdW-DF2 single point, with a search for lower electronic states, 4 runs (125 to 127 atoms): 30 to 315 s each on 16 vCPUs (AMD EPYC, Intel Xeon).", "optB88-vdW single point, with a search for lower electronic states, 4 runs (125 to 127 atoms): 32 to 105 s each on 16 vCPUs (AMD EPYC, Intel Xeon).", "HSE06-D3(BJ) single point, with a search for lower electronic states, 4 runs (125 to 127 atoms): 111 to 221 s each on 16 vCPUs (AMD EPYC, Intel Xeon).", "ωB97M-V single point, with a search for lower electronic states, 4 runs (125 to 127 atoms): 436 to 1,135 s each on 16 vCPUs (AMD EPYC, Intel Xeon).", "rev-vdW-DF2 single points on 5 structures in the DFT code, with a search for lower electronic states (127 atoms): 1,165 s on 16 vCPUs (Intel Xeon).", "optB88-vdW single points on 5 structures in the DFT code, with a search for lower electronic states (127 atoms): 285 s on 16 vCPUs (Intel Xeon).", "HSE06-D3(BJ) single points on 5 structures in the DFT code, with a search for lower electronic states (127 atoms): 960 s on 16 vCPUs (AMD EPYC).", "ωB97M-V single points on 5 structures in the DFT code, with a search for lower electronic states (127 atoms): 8,496 s on 16 vCPUs (Intel Xeon).", "r²SCAN+rVV10 search for saddles and their ends in the DFT code, with the learned potential PET-MAD choosing the steps, 3 runs (127 atoms): 1,300 to 3,294 s each on 16 vCPUs (AMD EPYC, Intel Xeon).", "rev-vdW-DF2 single points on 4 structures in the DFT code, with a search for lower electronic states, 5 runs (127 atoms): 120 to 504 s each on 16 vCPUs (AMD EPYC, Intel Xeon).", "optB88-vdW single points on 4 structures in the DFT code, with a search for lower electronic states, 5 runs (127 atoms): 138 to 563 s each on 16 vCPUs (AMD EPYC, Intel Xeon).", "HSE06-D3(BJ) single points on 4 structures in the DFT code, with a search for lower electronic states, 5 runs (127 atoms): 554 to 1,150 s each on 16 vCPUs (AMD EPYC, Intel Xeon).", "ωB97M-V single points on 4 structures in the DFT code, with a search for lower electronic states, 5 runs (127 atoms): 2,811 to 10,146 s each on 16 vCPUs (AMD EPYC, Intel Xeon).", "HSE06-D3(BJ) single point of a molecule in the DFT code, with a search for lower electronic states (22 atoms): 203 s on 16 vCPUs (Intel Xeon).", "ωB97M-V single point of a molecule in the DFT code, with a search for lower electronic states (22 atoms): 209 s on 16 vCPUs (AMD EPYC).", "r²SCAN+rVV10 force constants by finite differences in the DFT code, 23 runs (105 to 127 atoms): 91 to 1,630 s each on 16 vCPUs (AMD EPYC, Intel Xeon).", "r²SCAN+rVV10 force constants by finite differences in the DFT code, 2 runs (2 to 22 atoms): 25 to 1,070 s each on 8 vCPUs (AMD EPYC)."]}